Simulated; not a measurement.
{"formula": "Ce2AmO6", "space_group": "P-3m1", "property": "Bader charges", "method": {"name": "r²SCAN, with Bader's analysis of the density", "program": "our DFT code", "known_error": "In our tests on over 100 crystals, our DFT code's and VASP's mean charges of an element differed by 0.01 e in the median, and by about 0.3 e at most, in perchlorates, where our DFT code's match a calculation with all the electrons."}, "notes": ["A Bader charge is not an oxidation state: in a salt it's usually smaller, and in an alloy it also counts how the atoms share the space.", "Our own script averages the atoms' charges, and gives any maximum of the density on a bond between two like atoms of a non-metal or metalloid to those atoms.", "Electrons between the atoms, as in an electride, count as an atom's unless the density has a maximum there.", "The values leave out spin–orbit coupling.", "The remaining notes are on the crystal's structure and ground state.", "Nearly all the compounds of Am from which the hull is built are copies of like elements' compounds, so a missing competing phase is likelier than usual.", "r²SCAN leaves the 4f electron of trivalent Ce at the Fermi level, which can make an insulator a metal. A partly filled 4f shell has several states in r²SCAN, and a calculation can end in one that is up to 0.1 eV per atom above the lowest.", "A partly filled 5f shell has several states in r²SCAN, and a calculation can end in one that is up to 0.1 eV per atom above the lowest, with another gap and another ranking of the magnetic orders. In our tests against measurement, r²SCAN bound trivalent americium too weakly, by about 0.8 eV for each Am atom, and tetravalent by 0.4. So it can make americium divalent where it really isn't.", "The ground state's moments on americium are the spins alone, without the orbital moments that spin–orbit coupling brings. In trivalent americium, the usual kind, the orbital moment cancels the spin, so americium may really have no moment.", "r²SCAN can give a metal moments that are too large, or that the real one lacks, and can choose the wrong order."], "caution": "The crystal's structure or ground state is in some doubt; see the notes after the results.", "values": {"mean_charges_e": {"Ce": 2.4, "Am": 2.37, "O": -1.19}, "mean_basin_volumes_Å3": {"Ce": 14.9, "Am": 15.2, "O": 12.4}}, "structure": {"cell": {"a": 3.807, "c": 9.512}, "sites": [["Ce", "2d", "1/3", "2/3", 0.3332], ["Am", "1a", 0, 0, 0], ["O", "2c", 0, 0, 0.2489], ["O", "2d", "1/3", "2/3", 0.0802], ["O", "2d", "1/3", "2/3", 0.5831]], "relaxed_in": "r²SCAN", "starting_structure": "a guess, made by putting other elements into another crystal's structure, with its cell estimated from like compounds, by learned potentials and a fit to DFT's volumes"}, "ground_state": {"method": "r²SCAN", "program": "our DFT code", "energy_above_hull_meV_per_atom": 11, "magnetic_order": "ferromagnetic", "kind_of_order_is_decided_in_this_method": false}, "notes_on_the_results": {"notes": ["The remaining notes are on the crystal's structure and ground state.", "The magnetic order is undecided, since the lowest states are too close to rank with confidence.", "r²SCAN puts the filled 5f levels of americium too high and the empty ones too low, which can close a gap, and then makes its magnetic order unreliable. Such salts are usually insulators, so the real crystal may well have a gap."]}, "run_times": {"this_property": ["Our DFT code, r²SCAN single point with Bader charges (9 atoms, 1,152 k-points, spin-polarised): 43 s on 16 vCPUs (Intel Xeon)."]}}